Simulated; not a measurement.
{"formula": "Zr2TiNiPd3As4", "space_group": "Pm", "property": "Bader charges", "method": {"name": "r²SCAN, with Bader's analysis of the density", "program": "our DFT code", "known_error": "In our tests on over 100 crystals, our DFT code's and VASP's mean charges of an element differed by 0.01 e in the median, and by about 0.3 e at most, in perchlorates, where our DFT code's match a calculation with all the electrons."}, "notes": ["Sites are numbered by element in the order of the structure's list, and are given only where an element's atoms differ by 0.05 e or more.", "A Bader charge is not an oxidation state: in a salt it's usually smaller, and in an alloy it also counts how the atoms share the space.", "Our own script averages the atoms' charges, and gives any maximum of the density on a bond between two like atoms of a non-metal or metalloid to those atoms.", "Electrons between the atoms, as in an electride, count as an atom's unless the density has a maximum there."], "values": {"mean_charges_e": {"Zr": 1.63, "Ti": 1.49, "Ni": -0.15, "Pd": -0.42, "As": -0.84}, "charges_of_unlike_sites_e": {"Pd1": -0.36, "Pd2": -0.38, "Pd3": -0.52, "As1": -0.82, "As2": -0.56, "As3": -0.98, "As4": -1.0}, "mean_basin_volumes_Å3": {"Zr": 13.8, "Ti": 11.1, "Ni": 13.5, "Pd": 18.4, "As": 20.9}}, "structure": {"cell": {"a": 6.564, "b": 3.835, "c": 7.579, "beta": 92}, "sites": [["Zr", "1a", 0, 0, 0], ["Zr", "1a", 0.499, 0, 0.1336], ["Ti", "1b", 0.5683, 0.5, 0.5029], ["Ni", "1b", 0.1906, 0.5, 0.2593], ["Pd", "1a", 0.3985, 0, 0.7473], ["Pd", "1a", 0.9007, 0, 0.3844], ["Pd", "1b", 0.6732, 0.5, 0.8762], ["As", "1a", 0.2887, 0, 0.4324], ["As", "1a", 0.7982, 0, 0.6888], ["As", "1b", 0.2741, 0.5, 0.9448], ["As", "1b", 0.7952, 0.5, 0.1995]], "relaxed_in": "r²SCAN", "starting_structure": "a calculated one from the Open Quantum Materials Database"}, "ground_state": {"method": "r²SCAN", "program": "our DFT code", "energy_above_hull_meV_per_atom": 50, "magnetic_order": "none"}, "run_times": {"this_property": ["Our DFT code, r²SCAN single point with Bader charges (11 atoms, 480 k-points): 32 s on 16 vCPUs (Intel Xeon)."]}}